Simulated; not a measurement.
{"formula": "Rb2O2", "space_group": "Immm", "property": "electric field gradients and quadrupole couplings", "method": {"name": "r²SCAN", "program": "dft", "known_error": "In our tests on 74 crystals, 83 quadrupole couplings of various elements lay typically 10% from the measured ones, and within 25% four times in five, though small ones can be far off."}, "notes": ["The gradients are for atoms at rest. Vzz is the tensor's principal value of largest size. A coupling is the size of eQVzz/h, for the isotope's tabulated quadrupole moment Q (Stone, IAEA, INDC(NDS)-0833, 2021).", "The remaining notes are on the crystal's structure and ground state.", "The gap in r²SCAN is typically 20 to 30% too narrow, by our tests."], "values": {"sites": {"Rb": {"Vzz_1e21_V_per_m2": 1.35, "asymmetry": 0.64, "Vzz_axis": "along c", "isotope": "87Rb", "quadrupole_coupling_size_MHz": 4.37, "highest_NQR_line_MHz": 2.33}, "O": {"Vzz_1e21_V_per_m2": 29.8, "asymmetry": 0.06, "isotope": "17O", "quadrupole_coupling_size_MHz": 18.4, "highest_NQR_line_MHz": 5.52}}}, "structure": {"cell": {"a": 4.178, "b": 5.993, "c": 7.061}, "sites": [["Rb", "4i", 0, 0, 0.2561], ["O", "4g", 0, 0.3744, 0]], "relaxed_in": "r²SCAN", "starting_structure": "a calculated one from the Materials Project"}, "ground_state": {"method": "r²SCAN", "program": "dft", "energy_above_hull_meV_per_atom": 0, "magnetic_order": "none"}, "run_times": {"this_property": ["r²SCAN single point with electric field gradients (4 atoms, 500 k-points): 3 s on 4 vCPUs (AMD EPYC)."]}}